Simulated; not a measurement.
{"fragment": "CH2CH", "formula": "C2H3", "face": "NiSi(010)", "about": "Part of a network of reactions for the thermal atomic layer deposition of NiSi on itself. The slab was cut from the crystal at rev-vdW-DF2's lattice (a = 5.156, b = 3.364, c = 5.600 Å), and is 6.7 Å thick, with its lowest 40% of atoms held and Ni and Si outermost. In rev-vdW-DF2 its surface energy is 16% above that of the lowest face that was tried, (111), at chemical potentials midway between those of the film's equilibria with its two neighbouring solids. In rev-vdW-DF2's tests of this slab with Cl, CO and an adatom, a finer k-mesh than the energies' moved an energy of adsorption by up to 0.01 eV (0.9%), a wider cell (where the site was the same) by 0.05 eV (3.9%), and more held layers by 0.03 eV (2.3%), where the percentages are of those energies' mean size. Large adsorbates in the wide cell also shift the top atoms sideways, by up to 0.5 Å, which those tests don't cover. ", "method": "Plane-wave PAW DFT. rev-vdW-DF2 made the structures and vibrations, from starts that learned potentials proposed, and r²SCAN+rVV10, optB88-vdW and RPBE are single points on those structures. optB88-vdW is close kin to rev-vdW-DF2, so their agreement shows little, and RPBE has no dispersion, so it binds large fragments too weakly. A star marks what is adsorbed. Each fragment is alone in its cell on a clean face, where a film that grows is crowded and rough. Energies are electronic, with no zero-point energy unless they say so. The slab is Ni40Si40, with its lowest 32 atoms held, in a cell of 1.16 nm² by 22.5 Å, with a dipole correction. Its k-mesh is 2×2 shifted for structures and 3×3 shifted for energies, which are extrapolated from a Gaussian smearing of 0.2 eV. Each energy had a search for lower electronic states. rev-vdW-DF2's also tested for a magnet, and the other methods have spin only where it found one. Free molecules and solids were relaxed in rev-vdW-DF2 too, in cells and meshes of their own, and each method has one cutoff for them and the slab. Atoms count as bonded within 1.22 times the sum of their covalent radii plus 0.1 Å, and hollows of different stacking aren't told apart. Wavenumbers are with the slab held still, so by the reduced mass the stretch of a bond to one of its atoms is too low, by up to about half where that atom is much the lighter.", "search": "The learned potential PET-MAD relaxed 40 starts, which were made by docking it at random sites. It then tried 16 changes to the lowest. Another learned potential relaxed 96 more starts. DFT relaxed 4 of the proposed structures.", "known_errors": ["Against 9 binding energies of H, O and small molecules on Ru, Rh and Ir, derived from measurements, the mean absolute error was 0.33 eV (29% of the mean size) in rev-vdW-DF2, 0.49 (43%) in r²SCAN+rVV10, 0.33 (29%) in optB88-vdW and 0.29 (25%) in RPBE. In rev-vdW-DF2, all of them were too strong. RPBE's error is mostly that of NH₃ and two alkanes, which it binds too weakly or not at all. In rev-vdW-DF2, 7 differences between them of over 0.2 eV (0.61 on average) were 25% off, and 100% had the right sign. So rev-vdW-DF2 missed our pass mark (0.2 eV and 25%, with differences under 50% off and 85% right in sign). Trends between faces are barely tested. No measured case had a halogen, a precursor or a large ligand, or was on Mo or a compound.", "A random 75 early fragments were searched again, about three times as hard and from another seed. In rev-vdW-DF2 that found a state over 0.1 eV lower (3% of a mean formation energy) in 6 of them, by at most 0.8 eV. The larger ones among them had had about 50 to 65 starts on PET-MAD, where later ones have 112."], "formation_energy_eV": {"reaction": "2 CH4(g) → CH2CH* + 2.5 H2(g)", "rev-vdW-DF2": 1.34, "r²SCAN+rVV10": 1.32, "optB88-vdW": 1.37, "RPBE": 2.1, "range": "0.78 eV, 51% of their mean size (0.05 eV without RPBE)", "signs": "agree"}, "in_rev-vdW-DF2": {"bonded": "C to 1 Ni and 2 Si; C to 1 Si", "bonds_to_the_slab_Å": {"C1–Si(s)": [1.88, 2.26], "C1–Ni(s)": [2.27], "C3–Si(s)": [1.91]}, "own_bonds_Å": {"C1–H2": 1.11, "C1–C3": 1.51, "C3–H4": 1.1, "C3–H5": 1.1}, "bader_charge_e": -1.41, "bader_charges_e": {"C1": -0.94, "H2": 0.06, "C3": -0.6, "H4": 0.04, "H5": 0.03}, "work_function_eV": {"clean": 5.01, "with_it": 4.73}, "d_band_centre_of_the_bonded_atoms_when_clean_eV": -1.77, "largest_move_of_a_slab_atom_Å": 0.18, "poses_and_their_eV_above_it_on_the_structures_mesh": [["C to 1 Ni and 2 Si; C to 1 Si", 0.0], ["C to 1 Ni and 1 Si; C to 1 Si", 0.06], ["C to 1 Ni and 1 Si; C to 1 Si", 0.32], ["C to 2 Si; C to 1 Ni", 0.42]], "structure_Å": "C1 0.00 0.00 1.05; H2 -0.71 0.70 1.53; C3 0.18 -1.34 1.73; H4 -0.46 -1.49 2.61; H5 1.22 -1.65 1.92; Si(s) 1.38 0.78 0.05; Si(s) -0.63 -1.96 0.12; Ni(s) -1.97 -0.08 -0.08"}, "run_times": ["a search for a fragment's poses with the learned potential PET-MAD (85 atoms): 173 s on 16 vCPUs (AMD EPYC).", "relaxations with a learned potential, and not DFT (85 atoms): 8 s on one shared H100.", "rev-vdW-DF2 relaxation of a slab, 5 runs (80 to 85 atoms): 40 to 177 s each on 16 vCPUs (AMD EPYC, Intel Xeon).", "rev-vdW-DF2 single point on a slab, with a search for lower electronic states, 4 runs (80 to 85 atoms): 25 to 619 s each on 16 vCPUs (AMD EPYC, Intel Xeon).", "r²SCAN+rVV10 single point on a slab, with a search for lower electronic states, 2 runs (80 to 85 atoms): 242 to 243 s each on 16 vCPUs (Intel Xeon).", "optB88-vdW single point on a slab, with a search for lower electronic states, 2 runs (80 to 85 atoms): 48 to 73 s each on 16 vCPUs (AMD EPYC, Intel Xeon).", "RPBE single point on a slab, with a search for lower electronic states, 2 runs (80 to 85 atoms): 28 to 99 s each on 16 vCPUs (AMD EPYC, Intel Xeon).", "rev-vdW-DF2 force constants of an adsorbate by finite differences in the DFT code (85 atoms): 961 s on 16 vCPUs (Intel Xeon)."]}